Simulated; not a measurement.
{"formula": "CaSc2Ni3", "space_group": "P4/mmm", "property": "optical response and colour of a metal", "method": {"name": "r²SCAN", "program": "dft", "known_error": "In our tests on 21 metals, its reflectance near 633 nm missed the measured one by 4 percentage points in the median, but by 19 to 28 in copper, TiN and AuAl₂, and in an earlier test by 38 in VN."}, "notes": ["The spectrum is that of independent particles, without local fields or spin–orbit coupling. The free electrons' damping isn't calculated, but taken as 0.1 eV. The transitions between bands are smeared by 0.1 eV, and their lifetimes, which would smooth peaks and dips, are left out.", "A reflectance is a flat surface's at normal incidence, and the colour is that of its mirror reflection in daylight. They and ε are means over polarisations. The film is free-standing and has that mean ε, and the sunlight is AM1.5G. The sphere is far smaller than the wavelength, and a value for a range is a mean over photon energy.", "The lowest plasmon is taken as the first energy at which ε₁ rises through zero with an ε₂ under 2, or under 5 if that zero is sharp. The strongest peak of energy loss can lie far higher. Over 8 eV ε₁ often grazes zero, so the plasmon can be many eV wide, and another zero could have counted. Its energy hasn't been tested against measurement."], "values": {"unscreened_plasma_energy_of_free_electrons_eV": 5.41, "least_unscreened_plasma_energy_over_polarisations_eV": 5.02, "polarisation_of_plasmon_and_onset": "across c", "lowest_plasmon_eV": 12.3, "interband_onset_eV": null, "reflectance_percent": {"450 nm": 40, "550 nm": 42, "633 nm": 49, "650 nm": 52}, "permittivity_at_633_nm": {"ε1": -2.7, "ε2": 8.4}, "interband_ε2": {"0.5 eV": 47, "0.75 eV": 34, "1 eV": 26, "1.25 eV": 15, "1.5 eV": 9.4, "2 eV": 8.2, "3 eV": 9.6, "5 eV": 8.9}, "plasmonic_quality_−ε1/ε2_at_633_nm": 0.32, "colour_CIELAB": {"L*": 71, "a*": 4, "b*": 4, "C*": 6}, "sunlight_absorbed_by_an_opaque_piece_percent": 39, "daylight_through_a_10_nm_film_percent": 44, "width_of_hyperbolic_range_eV": 0.0, "absorption_of_a_small_sphere_in_water_um2_per_um3": {"400 to 700 nm": 25, "700 to 1350 nm": 7.0}, "mean_interband_ε2_from_800_to_2500_nm": 24}, "structure": {"cell": {"a": 3.21, "c": 9.841}, "sites": [["Ca", "1a", 0, 0, 0], ["Sc", "2g", 0, 0, 0.3415], ["Ni", "1d", 0.5, 0.5, 0.5], ["Ni", "2h", 0.5, 0.5, 0.207]], "relaxed_in": "r²SCAN", "starting_structure": "a guess, made by putting other elements into a known structure and scaling its cell"}, "ground_state": {"method": "r²SCAN", "program": "dft", "energy_above_hull_meV_per_atom": 100, "magnetic_order": "none"}, "notes_on_the_results": {"notes": ["The free electrons' plasma energy is 5.41 eV (5.6 across c and 5.0 along c). The plasmon is given for light polarised across c, where the crystal conducts best. That polarisation's ε₁ first rises through zero at 2.27 eV, but with an ε₂ of 8.0 that is too damped to count as a plasmon. The lowest zero that is sharp, or has little loss, is the plasmon at 12.30 eV.", "Up to 8 eV, the mean ε₂ of the transitions between bands has local peaks of 9.5 at 2.9 eV and 11 at 3.8 eV. For light polarised across c, the ε₂ of the transitions between bands is already over 1 at 0.3 eV, the lowest energy that is looked at, so no onset is given. A clear window, in which it stays under 1 just above the plasmon, is looked for only where the plasmon lies under 5 eV.", "At 633 nm, depending on the polarisation, it reflects 51% across c and 45% along c, a contrast of 6 points.", "Between 0.5 and 5 eV, a small sphere of it in water absorbs with its most prominent peak at 3.31 eV, where its cross-section for each volume is 34 μm² per μm³ and ε is 0.24 + 7.9i for the polarisation that absorbs most. By 5 eV that cross-section has risen further, to 59. The sphere's plasmon needs ε₁ near −3.5 and a small ε₂.", "From 3.80 eV to 4.28 eV, ε₁ is negative for one polarisation and positive for another, and that is the widest of several such stretches. But to count as hyperbolic it has to be larger in size than ε₂ in both, and no such range is 0.05 eV wide. Within that stretch it comes nearest at 3.88 eV, where ε is 0.84 + 9.9i across c and −2.2 + 11i along c."]}, "run_times": {"this_property": ["r²SCAN single point with independent-particle optics (6 atoms, 588 k-points, 147-point k-mesh for the optics, 107 bands, k·p interpolation between the k-points): 30 s on 4 vCPUs (AMD EPYC)."]}}